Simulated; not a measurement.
{"title": "Diffusion of Li through ZrN, by Zr vacancies", "series": ["Guests in ZrN, on the Zr site", "Li in conducting nitrides, on a metal's site"], "method": "Plane-wave PAW DFT in our DFT code, in a neutral periodic cell of the ideal crystal, of fixed size, at 0 K, with no zero-point energy or spin–orbit coupling. The learned potential PET-OMat-S 1.0 proposed starting structures, and gives none of the values. r²SCAN relaxed them with quicker settings: a 2×2×2 k-mesh, a smearing of 0.2 eV, coarser grids, larger cores for a host's late metals, and plane waves that fade out around 390 eV. r²SCAN's energies are single points at those structures, on a 6×6×6 mesh (interpolated from a coarser one) with that cutoff at 510 eV and a search for lower electronic and magnetic states, and are extrapolated from a smearing of 0.1 eV to none. PBEsol, RPBE and optB86b-vdW gave single points on the coarse mesh, with spin only where r²SCAN has moments and with those structures stretched to each one's own lattice, and take r²SCAN's correction for the mesh.", "search": "The potential found 4 forms and tried 25 paths between them. r²SCAN then made 5 relaxations, screened the saddles that could matter by single points, and made 2 climbing-image elastic bands, from bent starts. No saddle's vibrations were calculated. The search allows one vacancy, within 5.9 Å of the guest, and at most one host atom on a wrong site, so it leaves out clusters of vacancies. This is diffusion through the perfect lattice, while in a real film grain boundaries are often much faster.", "definitions": "The migration barrier is the highest saddle of the lowest path found on which the guest can travel without end, over the defect's lowest form. The pair has to travel as a whole, so the vacancy must also get round the guest, or leave it and come back. A binding energy is positive where the two attract. The activation energies are the highest saddle over the lone guest on its site, with and without the cost of making the vacancy, and hold at low temperature while few guests are paired. But where a vacancy costs less than the binding energy, most guests on these sites are paired in equilibrium, so the one with equilibrium vacancies counts from the pair, and equals the migration barrier. Clusters aren't allowed for. A guest that prefers another sort of site has to pay that difference too. A removed host atom goes to a reservoir at either of two limits. Each is where the host meets that pure element (hexagonal close-packed Zr; N₂ gas) or, if that comes first, where the other element's vacancies cost nothing. Each method has its own limits, which are named as in r²SCAN. These are outer bounds, which ignore antisites, the host's other compounds and any that the guest would form. A relaxation volume is by how much the defect would swell a free crystal, and directions are on the conventional cell's three axes.", "known_errors": "Against measurements, the main method's activation energies with equilibrium vacancies, taken at a pure element's chemical potential or midway between the two and not at these records' narrower limits, were 51% off on average (2.25 eV, and at worst 101% too high, for Mo in MoSi₂) for 10 cases in TiC, ZrC, NbC, NiAl, MoSi₂, TiSi₂, CoSi₂ and TiN, and 9 were too high. That misses our mark for the values. The other functionals erred alike. The cell's size and the search's limits explain a part. The rest, which wasn't tested, is probably that real samples are off stoichiometry, and diffuse by clusters of defects or along boundaries. So diffusion in a real film may be many decades faster. The barrier wasn't checked apart from the other terms. In tests, a final mesh 1.6 times as dense moved 9 barriers by 0.01 eV on average (0.4% of their size, and 0.03 eV at most), and 21 vacancies' formation energies by 0.03 eV on average (1.4% of their size, and 0.13 eV at most). Cells of twice the size moved 14 barriers by 0.09 eV on average (3.0% of their size, and 0.39 eV at most), and 12 vacancies' formation energies by 0.07 eV on average (2.3% of their size, and 0.29 eV at most). VASP in our DFT code's place moved 7 barriers by 0.01 eV on average (0.3% of their size, and 0.02 eV at most), and 4 vacancies' formation energies by 0.01 eV on average (0.3% of their size, and 0.02 eV at most). The search can miss a lower path or form. Of 53 routes that a test searched again, twice as hard and with other potentials, 4 ended with a saddle or a resting form over 0.1 eV lower, and 2 with one that much higher, by up to 23% of the barrier. Binding energies are less sure in proportion. The denser mesh moved 7 of them by 0.03 eV on average (9% of their size, and 0.06 eV at most), and the larger cells moved 10 by 0.04 eV (10%, and 0.14 eV at most).", "host": {"name": "ZrN", "structure": "rock salt", "space_group": "Fm-3m (225)", "r²SCAN lattice constants, Å": [4.586, 4.586, 4.586], "r²SCAN bulk modulus, GPa": 262, "supercell": "128 sites, at least 12.97 Å from their images", "formation energy, eV per atom": {"r²SCAN": -1.94, "PBEsol": -1.94, "RPBE": -1.54, "optB86b-vdW": -1.95}, "r²SCAN mean Bader charges, e": {"Zr": 1.98, "N": -1.98}, "r²SCAN chemical potentials, in eV from the pure elements'": {"Zr-rich (where N vacancies cost nothing)": {"Zr": -0.4, "N": -3.48}, "N-rich (where Zr vacancies cost nothing)": {"Zr": -2.62, "N": -1.26}}}, "values": {"migration barrier, eV": {"r²SCAN": 3.36, "PBEsol": 3.48, "RPBE": 3.14, "optB86b-vdW": 3.41}, "vacancy's formation energy, eV": {"against pure Zr": {"r²SCAN": 2.62, "PBEsol": 3.44, "RPBE": 2.42, "optB86b-vdW": 3.21}, "Zr-rich (where N vacancies cost nothing)": {"r²SCAN": 2.22, "PBEsol": 2.97, "RPBE": 1.97, "optB86b-vdW": 2.82}, "N-rich (where Zr vacancies cost nothing)": {"r²SCAN": 0.0, "PBEsol": 0.0, "RPBE": 0.0, "optB86b-vdW": 0.0}}, "activation energy with equilibrium vacancies, eV": {"Zr-rich (where N vacancies cost nothing)": {"r²SCAN": 5.61, "PBEsol": 6.46, "RPBE": 5.12, "optB86b-vdW": 6.24}, "N-rich (where Zr vacancies cost nothing)": {"r²SCAN": 3.39, "PBEsol": 3.49, "RPBE": 3.15, "optB86b-vdW": 3.42}}, "binding energy of the lowest pair, eV": {"r²SCAN": -0.03, "PBEsol": 0.0, "RPBE": 0.0, "optB86b-vdW": 0.0}, "activation energy at a fixed concentration of vacancies, eV": {"r²SCAN": 3.39, "PBEsol": 3.49, "RPBE": 3.15, "optB86b-vdW": 3.42}, "r²SCAN binding energy of a pair 5.62 Å apart, eV": -0.03, "the path's highest hop that moves the guest": {"in which": "the guest moves 2.99 Å", "its top over the lowest pair, eV": {"r²SCAN": 1.3, "PBEsol": 1.33, "RPBE": 1.2, "optB86b-vdW": 1.33}}, "directions": "That barrier is for travel in all three dimensions.", "agreement": "r²SCAN, PBEsol, RPBE and optB86b-vdW put the migration barrier from 3.14 to 3.48 eV, a spread of 10% of r²SCAN's value."}, "rates": {"about": "Each is log₁₀ of a rate in s⁻¹, as ν exp(−E/kT) with that functional's energy. ν is 4.2 THz, the frequency in a sine-shaped well of the limiting hop's r²SCAN height, length and mass. That leaves out the entropy and the number of equivalent hops, which can add two or more decades, and an error of 0.1 eV is 0.75 decades at 400 °C.", "one pair's passages over the highest saddle": {"100 °C": {"r²SCAN": -32.7, "PBEsol": -34.4, "RPBE": -29.8, "optB86b-vdW": -33.5}, "400 °C": {"r²SCAN": -12.5, "PBEsol": -13.5, "RPBE": -10.9, "optB86b-vdW": -12.9}, "800 °C": {"r²SCAN": -3.1, "PBEsol": -3.7, "RPBE": -2.1, "optB86b-vdW": -3.4}}}, "the lowest form, in r²SCAN": {"form": "The guest is on a site of Zr, 0.03 Å from its centre. Empty site: Zr (5.6 Å from the guest).", "guest's nearest atoms' distances, Å": {"N": [2.3, 2.31, 2.31, 2.33, 2.33, 2.34]}, "guest's Bader charge, e": 0.9, "guest's Bader volume, Å³": 3.1, "guest's moment, μB": 0.0, "relaxation volume, Å³": -6.4, "atoms around the guest (x y z from it, Å)": "N 0.00 -0.01 2.30; N -0.01 2.31 -0.01; N 2.31 -0.01 -0.01; N -2.33 -0.01 -0.02; N -0.01 -2.33 -0.02; N -0.01 -0.02 -2.34; Zr 2.25 2.24 -0.07; Zr -2.26 -0.01 2.24; Zr -0.01 -2.27 2.24; Zr -2.27 2.25 -0.02; Zr 2.25 -2.27 -0.02; Zr -0.01 2.25 -2.28; Zr 2.25 -0.01 -2.28; Zr 0.03 2.26 2.29; Zr 2.26 0.03 2.29; Zr -2.27 -2.28 -0.02; Zr -2.27 -0.01 -2.29; Zr -0.01 -2.27 -2.29"}, "the highest saddle, in r²SCAN": {"on a hop in which": "an atom of Zr moves 3.02 Å", "that atom's nearest atoms' distances, Å": {"N": [1.98, 2.06, 2.13, 2.43]}, "guest's nearest atoms' distances, Å": {"N": [2.01, 2.1, 2.21, 2.37, 2.58]}, "guest's Bader charge, e": 0.87, "guest's Bader volume, Å³": 3.0, "guest's moment, μB": 0.0, "relaxation volume, Å³": -0.8, "atoms around the guest (x y z from it, Å)": "N -0.24 -2.00 0.11; N 2.07 0.33 0.11; N -0.23 0.33 -2.17; N -0.37 0.39 2.30; N -2.55 0.31 0.17; Zr -1.54 2.02 0.93; N -0.03 2.82 -0.08; Zr 2.05 -1.96 0.12; Zr -0.24 -1.94 -2.15; Zr 2.03 0.34 -2.15; Zr 1.93 0.41 2.36; Zr -0.26 -1.94 2.38; Zr -2.52 -1.97 0.12; Zr -2.49 0.38 -2.12; Zr 2.08 2.62 0.15; Zr -0.24 2.61 -2.21"}, "path": {"about": "Energies here are r²SCAN's with the quicker settings, over form A, which is the lowest with the final ones. These hops can be repeated without end, and each round advances the guest by 1.62 Å along [1 -1 0] on average.", "forms": {"A": {"energy, eV": 0.0, "form": "The guest is on a site of Zr, 0.03 Å from its centre. Empty site: Zr (5.6 Å from the guest)."}, "B": {"energy, eV": 0.36, "form": "The guest is on a site of Zr, 0.13 Å from its centre. Empty site: Zr (3.1 Å from the guest)."}}, "hops": [{"from": "B", "to": "B", "in which": "an atom of Zr moves 3.02 Å", "top, eV": 3.33}, {"from": "B", "to": "B", "in which": "the guest moves 2.99 Å", "top, eV": 1.24}]}, "run_times": ["r²SCAN relaxation of the perfect supercell, in our DFT code (128 atoms): 57 s on 16 vCPUs (AMD EPYC).", "r²SCAN single points at the full cutoff, on the fine mesh with a search for lower electronic states, and on the coarse mesh, in our DFT code, 7 runs (127 to 128 atoms): 792 to 2,217 s each on 16 vCPUs (AMD EPYC, Intel Xeon).", "single points in PBEsol, RPBE, optB86b-vdW, in our DFT code, 4 runs (127 to 128 atoms): 121 to 705 s each on 8 vCPUs (AMD EPYC, Intel Xeon).", "relaxations of a reference crystal or molecule in each functional, in our DFT code, 8 runs (2 atoms): 4 to 15 s each on 8 vCPUs (AMD EPYC).", "a search for forms and paths with the learned potential PET-OMat-S 1.0, which only proposes structures (127 atoms): 303 s on 8 vCPUs (Intel Xeon).", "a stretch of the search for the lowest path, which is many r²SCAN relaxations and elastic bands, in our DFT code (127 atoms): 1,083 s on 16 vCPUs (Intel Xeon).", "a search for single sites' forms with the learned potential PET-OMat-S 1.0, which only proposes structures, 2 runs (127 to 128 atoms): 56 to 369 s each on 4 vCPUs (AMD EPYC).", "r²SCAN relaxations of one site, in our DFT code, 2 runs (127 to 128 atoms): 60 to 257 s each on 8 vCPUs (AMD EPYC, Intel Xeon)."]}